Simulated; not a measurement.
{"formula": "Bi2WO4(TeO3)2", "space_group": "C2/c", "property": "effective masses", "method": {"name": "r²SCAN+rVV10 without spin–orbit coupling or phonons, as the bare bands' conductivity masses, averaged over each edge's carriers at 300 K", "program": "The DFT code and BoltzTraP2 26.3.1", "known_error": "Without spin–orbit coupling, masses in compounds of Tl, Pb, Bi, Po or At can be far off, and in our tests on two lead chalcogenides were about four times the measured ones or more."}, "notes": ["The layers lie in the bc plane.", "A carrier's mass is the harmonic mean over directions.", "The distance to the next band is the least at one k-point, among the states within 0.1 eV of the edge.", "Spin–orbit coupling on its heavy atoms can change the masses markedly.", "Coordinates of k are in the reciprocal axes of the conventional cell.", "The remaining notes are on the crystal's structure and ground state.", "Without spin–orbit coupling, a wide gap in r²SCAN+rVV10 of an oxide of Bi is typically within about 10% of the measured edge of absorption.", "With spin–orbit coupling a gap in r²SCAN+rVV10 is usually too narrow, so it needn't be nearer the real one than the gap without."], "caution": "The crystal's structure or ground state is in some doubt; see the notes after the results.", "structure": {"cell": {"a": 12.478, "b": 5.584, "c": 12.224, "beta": 91.19}, "sites": [["Bi", "8f", 0.0921, 0.2443, 0.0463], ["W", "4e", 0, 0.8142, 0.25], ["Te", "8f", 0.1928, 0.2682, 0.3581], ["O", "8f", 0.0021, 0.0961, 0.8998], ["O", "8f", 0.0761, 0.3942, 0.4383], ["O", "8f", 0.1101, 0.3849, 0.7409], ["O", "8f", 0.1156, 0.1096, 0.2453], ["O", "8f", 0.2186, -0.0024, 0.4499]], "relaxed_in": "r²SCAN+rVV10", "starting_structure": "a calculated one from the Materials Project"}, "values": {"electron_mass_mₑ": 1.3, "electron_masses_by_direction_mₑ": {"along b": 0.83, "at 8° from the normal to the ab plane": 1.1, "at 8° from a": 4.6}, "electron_mass_within_layers_mₑ": 0.97, "electron_density_of_states_mass_mₑ": 2.2, "effective_density_of_conduction_states_at_300_K_per_cm3": 8.3e+19, "conduction_bottom_at": "zone-boundary point k = (0.5, 0.5, 0)", "distance_to_the_next_conduction_band_eV": 0.11, "hole_mass_mₑ": 1.9, "hole_masses_by_direction_mₑ": {"at 11° from a": 1.3, "at 11° from the normal to the ab plane": 1.9, "along b": 3.6}, "hole_mass_within_layers_mₑ": 2.5, "hole_density_of_states_mass_mₑ": 2.0, "effective_density_of_valence_states_at_300_K_per_cm3": 6.9e+19, "valence_top_at": "zone-boundary point k = (1, 0, 0)", "distance_to_the_next_valence_band_eV": 0.09}, "ground_state": {"method": "r²SCAN+rVV10", "program": "dft", "energy_above_hull_meV_per_atom": 0, "magnetic_order": "none"}, "notes_on_the_results": {"notes": ["The remaining notes are on the crystal's structure and ground state.", "The ground state's band edges weren't searched for again with spin–orbit coupling, so its gap with that may be too wide."]}, "run_times": {"this_property": ["r²SCAN+rVV10 single point with band energies, 6 runs (30 atoms, 24 k-points): from 13 s (bands at 38 k-points) to 52 s (bands at 320 k-points) on 16 vCPUs (AMD EPYC), summing to 3.4 min.", "BoltzTraP2, band interpolation and Boltzmann transport (30 atoms, 7 bands, 580 irreducible k-points): 16 s on 4 vCPUs (AMD EPYC).", "Together these used 55 vCPU-minutes."]}}